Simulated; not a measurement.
{"property": "formation energy and charge levels of a defect in a 2D semiconductor or insulator", "host": "monolayer WSe₂ (2H)", "formula": "WSe2", "defect": "F on a site of Se", "symbol": "F_Se", "series": ["Atoms on a site of Se, in monolayer WSe₂, with what is put in changing", "Monolayers with F on the site of an anion, with the host changing", "F_Se in monolayer WSe₂, with the biaxial strain changing"], "method": "Plane-wave PAW DFT in our DFT code, on a free-standing monolayer that repeats only in its plane, with no symmetry and no vibrations. r²SCAN+rVV10 made 68 rough relaxations in a cell of 48 sites at one k-point, from different sites, remade bonds, random moves and net spins, and from the lowest neutral shapes among 120 relaxations in the learned potential PET-MAD and in another. r²SCAN+rVV10 relaxed the lowest few at each charge in the main cell of 108 sites at Γ, and HSE06, which has no dispersion here, relaxed the lowest few of those, and each charge's shape at the next. r²SCAN+rVV10 also tried HSE06's lowest. rev-vdW-DF2 relaxed only r²SCAN+rVV10's lowest, or failing that HSE06's. Each of these three functionals has its own lattice, which is held. Forces were brought under 0.025 eV/Å. The charges from −2 to +2 were tried. The screened hybrid is a single point on HSE06's structure. It is r²SCAN with a share of exact exchange that follows the sheet's calculated screening, from 6% at short range to 100% at long range. Spin–orbit coupling is only in the values that name it, which are single points with any moment along the normal. Each listed charge's lowest state in the main cell was tested by our DFT code's search for lower electronic states. A charged cell is corrected to a lone defect by our own form of the dielectric-slab correction (after Komsa and others, Phys. Rev. X 4, 031044), with r²SCAN+rVV10's static polarisabilities and the far atoms' potentials. The large cell has 243 sites.", "lab_check_and_known_error": "This kind missed its lab check for levels, sites and ionisation energies, and passed it for the type of doping. The levels were measured by tunnelling in Mo and W dichalcogenides on substrates, while these sheets are free, and are themselves uncertain by 0.1 to 0.35 eV. With spin–orbit shifts added, HSE06's one-electron levels missed 21 measured depths by 0.30 eV on average (14% of the gap, against a mark of 10%), mostly by being shallower, and ordered 87% of clearly different pairs rightly. Its charge transition levels missed 12 by 0.29 eV (15%), the screened hybrid's by 0.27 (14%), and both ordered only 55% rightly. HSE06 had the measured type of doping in 24 of 26 cases, and the site, shape or spin in 10 of 14, some of them measured on thicker crystals, and two hosts' ionisation energies missed by 3% on average. Before doubtful measurements were set aside those were 25 of 29, 10 of 15 and, for three hosts, 6%. No formation energy was checked against a measurement. In r²SCAN+rVV10, and mostly in Mo and W dichalcogenides, a cell about twice as large moved formation energies and levels by 0.02 eV on average (under 1% of the mean energy or gap), though a shallow carrier's can move by 0.2. In that functional VASP repeated 49 formation energies to 0.02 eV on average (0.7% of their mean size), and 99 levels to under 0.01 eV (0.3% of the gap). In 59 cases from across this kind, a search with three times the starts found an HSE06 state that was over 0.1 eV lower (4% of a typical gap) at 10 of 195 charges, by up to 0.85 eV, though at none in a Mo or W dichalcogenide.", "definitions": "A defect counts as named while its guests stay near their sites and no other atom leaves its own by most of a bond. Other defects of the same atoms, such as swaps, weren't searched in full. Charge transition levels are thermodynamic, between the lowest shapes and spins found at each charge, and include the weakly screened energy of charging a sheet in vacuum. Of the band gaps, only the screened hybrid's and G₀W₀'s have that energy too, so a level just beyond another method's edge (a negative depth) can be inside a free sheet's gap. The screened hybrid's depths can be a few tenths of an eV too large, as its gap is mostly wider than G₀W₀'s and lacks spin–orbit coupling. A substrate or a dielectric would narrow the gap, and make donors and acceptors shallower. A carrier spreads over the cell if its mean weight on the outer half of the atoms is over 60% of that on all. A charge that is only such a carrier isn't counted, and a method that doesn't hold a charge has no value for its levels. A defect that is positive at mid-gap acts as a donor, and one that is negative as an acceptor, while a neutral one may still be a deep trap. There two charges are given where a level lies within 0.1 eV, and a neutral defect's spread carrier counts as given up. The screening length is 2π times the in-plane polarisability. One-electron levels are Kohn–Sham eigenvalues above that method's valence band, aligned by the far atoms with no charge correction. They're among the ten bands on either side of the last filled one, less those that spread over the cell. Without spin or spin–orbit coupling each holds two electrons. HSE06's solid reservoirs have r²SCAN+rVV10's cells, which are scaled to its own minimum unless they hold layers, chains or molecules. In a limit that is rich in one of the host's elements, the monolayer sets the other's, and no further compound is considered. A method in which the monolayer is unstable against its elements has no such limits. Heights count from the bent sheet, and nearest atoms are in Å from the defect's middle, with z along the normal. Moments are Hirshfeld's. A small v is a vacancy.", "notes": ["At the charge +2, r²SCAN+rVV10 didn't hold a further hole at the defect.", "In r²SCAN+rVV10 the level to the charge -2 lies well inside the conduction band, and isn't listed.", "In HSE06 the charge -1 is stable over less than 0.15 eV, which is within the method's error."], "host_values": {"lattice_constants_Å": {"HSE06": [3.287], "r²SCAN+rVV10": [3.299], "rev-vdW-DF2": [3.304]}, "bonds_in_HSE06_Å": {"W–Se": [2.52]}, "band_gap_eV": {"HSE06": 2.08, "screened hybrid": 2.58, "r²SCAN+rVV10": 1.7, "rev-vdW-DF2": 1.6, "r²SCAN+rVV10 with spin–orbit coupling": 1.41, "G₀W₀ from r²SCAN, on HSE06's structure": 2.35}, "valence_band_from_the_vacuum_eV": {"HSE06": -5.47, "screened hybrid": -5.77, "r²SCAN+rVV10": -5.34, "rev-vdW-DF2": -5.31, "r²SCAN+rVV10 with spin–orbit coupling": -5.09}, "static_screening_length_in_r²SCAN+rVV10_Å": 44.1, "formation_energy_eV_per_formula_unit": {"HSE06": -1.94, "r²SCAN+rVV10": -1.62, "rev-vdW-DF2": -1.48}}, "formation_energy_when_neutral_eV": {"from F₂ gas and solid Se (P3_121)": {"HSE06": -0.15, "r²SCAN+rVV10": -0.54, "rev-vdW-DF2": -0.41, "r²SCAN+rVV10 in the large cell": -0.54}, "on the two limits": "They are lower bounds, since a guest's own compounds with the host's elements may form first, which can raise them by several eV.", "W-rich, with F from F₂ gas": {"HSE06": -1.12, "r²SCAN+rVV10": -1.35, "rev-vdW-DF2": -1.15}, "Se-rich, with F from F₂ gas": {"HSE06": -0.15, "r²SCAN+rVV10": -0.54, "rev-vdW-DF2": -0.41}}, "charge_with_the_Fermi_level_at_mid_gap": {"HSE06": "0", "screened hybrid": "+1 or 0", "r²SCAN+rVV10": "+1 or 0", "rev-vdW-DF2": "+1 or 0"}, "charges_stable_within_the_gap": {"HSE06": [1, 0, -1], "screened hybrid": [1, 0, -1]}, "charge_transition_levels": [{"transition": "(+1/0)", "from_the_vacuum_eV": {"HSE06": -4.58, "screened hybrid": -4.56, "r²SCAN+rVV10": -4.56, "rev-vdW-DF2": -4.58, "r²SCAN+rVV10 with spin–orbit coupling": -4.56, "r²SCAN+rVV10 in the large cell": -4.56}, "above_the_valence_band_eV": {"HSE06": 0.9, "screened hybrid": 1.21, "r²SCAN+rVV10": 0.78, "rev-vdW-DF2": 0.73, "r²SCAN+rVV10 with spin–orbit coupling": 0.53, "r²SCAN+rVV10 in the large cell": 0.78}, "below_the_conduction_band_eV": {"HSE06": 1.18, "screened hybrid": 1.37, "r²SCAN+rVV10": 0.92, "rev-vdW-DF2": 0.87, "r²SCAN+rVV10 with spin–orbit coupling": 0.89, "r²SCAN+rVV10 in the large cell": 0.92}}, {"transition": "(0/-1)", "from_the_vacuum_eV": {"HSE06": -3.49, "screened hybrid": -3.54, "r²SCAN+rVV10": -3.62, "rev-vdW-DF2": -3.89, "r²SCAN+rVV10 with spin–orbit coupling": -3.63, "r²SCAN+rVV10 in the large cell": -3.63}, "above_the_valence_band_eV": {"HSE06": 1.98, "screened hybrid": 2.22, "r²SCAN+rVV10": 1.72, "rev-vdW-DF2": 1.42, "r²SCAN+rVV10 with spin–orbit coupling": 1.46, "r²SCAN+rVV10 in the large cell": 1.71}, "below_the_conduction_band_eV": {"HSE06": 0.1, "screened hybrid": 0.35, "r²SCAN+rVV10": -0.02, "rev-vdW-DF2": 0.18, "r²SCAN+rVV10 with spin–orbit coupling": -0.05, "r²SCAN+rVV10 in the large cell": -0.01}}], "agreement_of_the_methods": "HSE06, r²SCAN+rVV10 and rev-vdW-DF2 agree on the sign of the formation energy from the elements, and span 0.39 eV, or 72% of the largest. HSE06, screened hybrid, r²SCAN+rVV10 and rev-vdW-DF2 agree on its charge at mid-gap, though a level lies close to there. From the vacuum, the 4 functionals' (+1/0) levels span 0.02 eV, or 1% of HSE06's gap. From the vacuum, the 4 functionals' (0/-1) levels span 0.40 eV, or 19% of HSE06's gap.", "states": [{"charge": 1, "method": "HSE06", "net_spin_μB": 0, "structure": "One F lies 0.51 Å inwards from a site of Se, with 3 W at 2.22 Å.", "Bader_charges_e": ["F -0.75"], "one_electron_levels_in_the_gap_eV": {"HSE06": ["1.89 (×2): empty, 74% on W, 24% on Se", "1.93: empty, 61% on W, 27% on Se, 12% on F"], "r²SCAN+rVV10 with spin–orbit coupling": ["1.15 (×4): empty"]}, "charge_correction_eV": 0.74, "nearest_atoms": ["F 0.00 0.00 1.10", "W 0.00 -1.87 -0.09", "W 1.62 0.93 -0.09", "W -1.62 0.93 -0.09", "Se 0.00 0.00 -1.78", "Se 1.61 -2.79 1.62", "Se 3.22 0.01 1.62", "Se 1.62 2.79 1.62", "Se -1.61 -2.79 1.62", "Se -3.22 0.01 1.62", "Se -1.62 2.79 1.62"]}, {"charge": 0, "method": "HSE06", "net_spin_μB": 1, "structure": "One F lies 0.36 Å inwards and 0.37 Å sideways from a site of Se, with 2 W at 2.14 Å. From it, that site's other neighbours are 1 W at 2.78 Å.", "largest_moments_μB": ["W 0.76", "F 0.06"], "Bader_charges_e": ["F -0.76"], "one_electron_levels_in_the_gap_eV": {"HSE06": ["0.45: up, filled, 64% on W, 27% on Se, 8% on F", "2.05: down, empty, 68% on W, 27% on Se, 5% on F"], "r²SCAN+rVV10 with spin–orbit coupling": ["0.43: filled", "1.32: empty"]}, "nearest_atoms": ["F 0.00 0.00 1.26", "W 1.59 0.60 -0.04", "W -1.60 0.59 -0.04", "W 0.00 -2.37 -0.20", "Se 1.62 2.47 1.64", "Se -1.63 2.47 1.65", "Se 0.00 -0.39 -1.72", "Se -3.21 -0.37 1.64", "Se 3.21 -0.37 1.64", "Se 1.58 -3.18 1.58", "Se -1.59 -3.18 1.58", "W 0.00 3.42 -0.03"]}, {"charge": -1, "method": "HSE06", "net_spin_μB": 0, "structure": "One F lies 0.53 Å sideways from a site of Se, with 2 W at 2.20 Å. From it, that site's other neighbours are 1 W at 2.99 Å.", "Bader_charges_e": ["F -0.77"], "one_electron_levels_in_the_gap_eV": {"HSE06": ["0.87: filled, 65% on W, 27% on Se, 9% on F"], "r²SCAN+rVV10 with spin–orbit coupling": ["0.55 (×2): filled", "1.34 (×2): empty"]}, "charge_correction_eV": 0.76, "nearest_atoms": ["F 0.00 0.00 1.58", "W 1.47 0.34 -0.01", "W -1.48 0.33 -0.01", "W -0.01 -2.38 -0.23", "Se 1.62 2.28 1.63", "Se -1.63 2.28 1.63", "Se -3.18 -0.56 1.63", "Se 3.17 -0.55 1.63", "Se 1.55 -3.30 1.55", "Se -1.56 -3.30 1.55", "Se 0.00 -0.52 -1.86", "W -0.01 3.27 -0.01"], "next_states_found": [{"higher_by_eV": {"HSE06": 0.2}, "net_spin_μB": 2, "structure": "One F lies 0.40 Å inwards and 0.42 Å sideways from a site of Se, with 2 W at 2.12 and 2.24 Å. From it, that site's other neighbours are 1 W at 2.78 Å."}]}], "run_times": ["r²SCAN+rVV10 single point in our DFT code (48 atoms): 18 s on 4 vCPUs (AMD EPYC).", "r²SCAN+rVV10 rough relaxations of the search, up to eight in turn, in our DFT code, 16 runs (48 atoms): 70 to 3,764 s each on 4 vCPUs (AMD EPYC, Intel Xeon).", "relaxations with a learned potential, and not DFT (48 atoms): 7 s on one shared H100.", "relaxations with the learned potential PET-MAD, and not DFT (48 atoms): 45 s on 16 vCPUs (Intel Xeon).", "r²SCAN+rVV10 single point in our DFT code, 5 runs (108 atoms): 44 to 89 s each on 16 vCPUs (AMD EPYC).", "r²SCAN+rVV10 relaxation in our DFT code, 7 runs (108 atoms): 53 to 513 s each on 16 vCPUs (AMD EPYC, Intel Xeon).", "HSE06 single point in our DFT code (108 atoms): 17 s on one H200.", "HSE06 relaxation in our DFT code, 7 runs (108 atoms): 151 to 3,013 s each on 16 vCPUs (AMD EPYC, Intel Xeon).", "HSE06 search for a lower electronic state in our DFT code, in which at least one calculation stopped for want of memory (108 atoms): 1,441 s on 16 vCPUs (AMD EPYC).", "HSE06 search for a lower electronic state in our DFT code, 3 runs (108 atoms): 51 to 78 s each on one H200.", "r²SCAN+rVV10 search for a lower electronic state in our DFT code, 3 runs (108 atoms): 276 to 394 s each on 16 vCPUs (AMD EPYC).", "screened hybrid single point in our DFT code (108 atoms): 36 s on one H200.", "screened hybrid single point with a search for a lower electronic state in our DFT code, 3 runs (108 atoms): 48 to 114 s each on one H200.", "rev-vdW-DF2 single point in our DFT code (108 atoms): 42 s on 16 vCPUs (AMD EPYC).", "rev-vdW-DF2 relaxation with a search for a lower electronic state in our DFT code, 3 runs (108 atoms): 63 to 184 s each on 16 vCPUs (AMD EPYC).", "r²SCAN+rVV10 spin–orbit single point in our DFT code (108 atoms): 15 s on one H200.", "r²SCAN+rVV10 spin–orbit single point with a search for a lower electronic state in our DFT code, 3 runs (108 atoms): 21 to 52 s each on one H200.", "r²SCAN+rVV10 single point in our DFT code (243 atoms): 18 s on one H200.", "r²SCAN+rVV10 relaxation in our DFT code, 3 runs (243 atoms): 19 to 30 s each on one H200."]}